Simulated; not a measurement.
{"formula": "Co2Pd", "space_group": "P-3m1", "property": "band gap", "method": {"name": "HSE06, without phonons or spin–orbit coupling", "program": "dft", "known_error": "In our tests HSE06 closed several narrow gaps, of up to 0.3 eV, and an optical one of 0.75 eV. A zero can also be false where the real crystal has a lower symmetry."}, "notes": ["The remaining notes are on the crystal's structure and ground state.", "r²SCAN puts the magnetic metals Cr, Fe and Co too low in energy beside many of their compounds, so one that has been made can seem unstable, most of all where that element is among its competing phases.", "r²SCAN can give a metal moments that are too large, or that the real one lacks, and can choose the wrong order."], "caution": "The crystal's structure or ground state is in some doubt; see the notes after the results.", "values": {"band_gap_eV": 0.0}, "structure": {"cell": {"a": 2.613, "c": 6.252}, "sites": [["Co", "2d", "1/3", "2/3", 0.3495], ["Pd", "1a", 0, 0, 0]], "relaxed_in": "r²SCAN", "starting_structure": "a calculated one from the Materials Project"}, "ground_state": {"method": "r²SCAN", "program": "dft", "energy_above_hull_meV_per_atom": 107, "band_gap_eV": 0.0, "magnetic_order": "ferromagnetic"}, "notes_on_the_results": {"notes": ["Neither spin has a gap at the Fermi level in HSE06.", "The remaining notes are on the crystal's structure and ground state.", "Another structure of this formula, one from Alexandria in space group I4/mmm, lies 42 meV per atom below the crystal."]}, "run_times": {"this_property": ["HSE06 single point with band energies (3 atoms, 500 k-points, bands at 9 k-points, spin-polarised): 3.1 min on 16 vCPUs (AMD EPYC).", "HSE06 single point (3 atoms, 500 k-points, spin-polarised): 2.4 min on 16 vCPUs (AMD EPYC).", "Together these used 87 vCPU-minutes."]}}